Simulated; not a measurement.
{"formula": "CdMnS2", "space_group": "P3m1", "property": "effective masses", "method": {"name": "r²SCAN without spin–orbit coupling or phonons, as the bare bands' conductivity masses, averaged over each edge's carriers at 300 K", "program": "The DFT code and BoltzTraP2 26.3.1", "known_error": "We have no test on magnets, whose masses depend strongly on the functional."}, "notes": ["A carrier's mass is the harmonic mean over directions.", "The distance to the next band is the least at one k-point, among the states within 0.1 eV of the edge.", "The masses are averaged over magnetic domains.", "The moments are held in their order, which a real crystal may have lost at 300 K. Another order, even of nearly the same energy, can halve or double a heavy mass.", "The magnetic cell is 4 times as large as the crystal's primitive cell. That folds the bands, so the next band can be the same one, brought from another wavevector.", "The remaining notes are on the crystal's structure and ground state.", "r²SCAN can choose the wrong magnetic order, or give one to a crystal that really has none."], "caution": "The crystal's structure or ground state is in some doubt; see the notes after the results.", "values": {"electron_mass_mₑ": 0.28, "electron_masses_by_direction_mₑ": {"in the ab plane": 0.27, "along c": 0.31}, "electron_density_of_states_mass_mₑ": 0.27, "effective_density_of_conduction_states_at_300_K_per_cm3": 3.6e+18, "distance_to_the_next_conduction_band_of_its_spin_eV": 0.53, "hole_mass_mₑ": 2.1, "hole_masses_by_direction_mₑ": {"in the ab plane": 2.8, "along c": 1.4}, "hole_density_of_states_mass_mₑ": 2.5, "effective_density_of_valence_states_at_300_K_per_cm3": 9.9e+19, "distance_to_the_next_valence_band_of_its_spin_eV": 0.01}, "structure": {"cell": {"a": 4.047, "c": 6.617}, "sites": [["Cd", "1a", 0, 0, 0], ["Mn", "1b", "1/3", "2/3", 0.4921], ["S", "1a", 0, 0, 0.3847], ["S", "1b", "1/3", "2/3", 0.857]], "relaxed_in": "r²SCAN", "starting_structure": "a calculated one from the Materials Project"}, "ground_state": {"method": "r²SCAN", "program": "dft", "energy_above_hull_meV_per_atom": 19, "magnetic_order": "antiferromagnetic"}, "notes_on_the_results": {"notes": ["The remaining notes are on the crystal's structure and ground state.", "A non-collinear magnetic order, of which none was calculated, is likely to be lower.", "In its magnetic order, a distortion strains the crystal by up to 0.2% and shifts atoms by up to 0.01 Å, which is averaged out in the structure that is given.", "Without a U, the gap in r²SCAN of a compound with moments on an open d shell can be several times too narrow."]}, "run_times": {"this_property": ["r²SCAN single point with band energies, 6 runs (16 atoms, 144 k-points, spin-polarised): from 57 s (bands at 52 k-points) to 5.8 min (bands at 262 k-points) on 16 vCPUs, summing to 17 min.", "BoltzTraP2, band interpolation and Boltzmann transport (16 atoms, 10 bands, 659 irreducible k-points): 23 s on 4 vCPUs (Intel Xeon).", "Together these used 4.4 vCPU-hours."]}}